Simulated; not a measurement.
{"formula": "CaIn2As", "space_group": "Amm2", "property": "orbital make-up of the electronic states", "method": {"name": "r²SCAN+rVV10, with Löwdin's projections of the states", "program": "our DFT code", "known_error": "In our tests on 61 crystals, our DFT code and VASP agreed within 0.05 eV on a centre and 1 point on a share nine times in ten, but another choice of orbitals often changes a share by 10 to 60% of itself, and typically moves a centre by 0.1 eV, or by 0.3 for an early metal's d and 0.7 for a metal's p."}, "notes": ["Our DFT code projects the states on free atoms' orbitals, made orthogonal by Löwdin's method, and our own script averages over energy, so counts and shares are approximate.", "A shell's centre is the mean energy of the middle 80% of its filled states, over all its element's atoms, and its marks are the means around their 10% and 90% points. Its count includes its share of the bonds, so a formally empty shell has one too.", "Energies are from the Fermi level, and states are counted down to −17 eV. A shell may have gaps between its marks, so its centre is a mean and needn't be a level. Weight in a distant band can pull a mark far out, and the centre too.", "Densities of states are of both spins, and are converged to about 5%, except beside narrow peaks and in dips. Those at the Fermi level are averaged over about 0.1 eV, so beside a steep edge they take in its tail.", "The rest of the states lies in shells that aren't named, such as most elements' outer s, or in no orbital, as between the atoms. Most metals' empty p shells aren't projected on, so their neighbours' counts and shares take in part of that weight.", "The empty d shell of Ca is projected on for the shares, and not for the counts.", "The d shell of Ca is wide enough to take in part of the neighbours' states, so its weight at the Fermi level can be too high.", "These states are calculated without spin–orbit coupling, which would split In 5p."], "values": {"filled_shells": {"In 5s": {"electrons_per_atom": 1.3, "centre_eV": -5.18, "lower_mark_eV": -8.5, "upper_mark_eV": -1.2}, "In 5p": {"electrons_per_atom": 1.9, "centre_eV": null, "lower_mark_eV": null, "upper_mark_eV": -0.6}, "As 4s": {"electrons_per_atom": 1.7, "centre_eV": -10.77, "lower_mark_eV": -11.5, "upper_mark_eV": -6.2}, "As 4p": {"electrons_per_atom": 4.2, "centre_eV": -2.66, "lower_mark_eV": -5.4, "upper_mark_eV": -1.1}}, "states_at_the_fermi_level_per_eV_per_atom": 0.35, "mean_states_per_eV_per_atom_in_ranges_from_the_fermi_level": {"−1.5 to 0 eV": 0.33, "−0.3 to 0 eV": 0.32, "0 to 0.3 eV": 0.37, "0 to 1.5 eV": 0.41}, "shares_at_the_fermi_level_percent": {"In 5p": 48, "As 4p": 16, "Ca 3d": 16, "In 5s": 14, "As 4s": 2, "the rest": 4}, "states_at_the_fermi_level_per_eV_per_atom_of_its_element": {"Ca 3d": 0.22, "In 5s": 0.1, "In 5p": 0.34, "As 4s": 0.024, "As 4p": 0.23}}, "structure": {"cell": {"a": 3.936, "b": 4.387, "c": 11.919}, "sites": [["Ca", "2a", 0, 0, 0], ["In", "2a", 0, 0, 0.2772], ["In", "2b", 0.5, 0, 0.6918], ["As", "2b", 0.5, 0, 0.457]], "relaxed_in": "r²SCAN+rVV10", "starting_structure": "a calculated one from the Alexandria database"}, "ground_state": {"method": "r²SCAN+rVV10", "program": "our DFT code", "energy_above_hull_meV_per_atom": 113, "magnetic_order": "none"}, "notes_on_the_results": {"notes": ["Part of In 5p lies far down, among the s bands, which pull its lower mark down to −8.8 eV, and can pull its centre too, which comes out at −3.40 eV, so neither is given as a value.", "Within 1.5 eV of the Fermi level the density of states, per eV and atom and averaged over about 0.1 eV, is highest (0.51) at the upper end of that range. Within 1.5 eV of the Fermi level it is lowest (0.25) at −0.90 eV."]}, "run_times": {"this_property": ["Our DFT code, r²SCAN+rVV10 single point with density of states, 2 runs (4 atoms, 9×9×9 k-mesh, 4,352-point k-mesh for the density of states): 18 to 43 s each on 16 vCPUs.", "Of these, the runs added for the analysis of the shells (methods run: r²SCAN+rVV10) used 4.8 vCPU-minutes.", "Of these, the runs added for the analysis of the Fermi level (methods run: r²SCAN+rVV10) used 11 vCPU-minutes.", "A calculation may also rest on runs that weren't added for it."]}}